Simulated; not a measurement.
{"formula": "TlAlGeS3", "space_group": "P2_1/m", "property": "self-trapping of a carrier as a small polaron", "of": {"carrier": "hole"}, "method": {"name": "r²SCAN supercell at one k-point, searched from several distortions in PBEsol, with the carrier's self-interaction avoided by taking its energy from an orbital of the distorted, neutral cell and its forces from a run with a twentieth of it", "program": "VASP 6.6.1, with our DFT code for the permittivities", "known_error": "In 34 cases in oxides and halides, of which only three were free holes, it agreed with measurement on whether a carrier traps itself."}, "notes": ["A starting distortion around a single atom was calculated for S, Ge and Tl, and for no other element.", "Only a few of the crystal's bonds and sites were distorted, so a trap elsewhere isn't ruled out.", "The values leave out spin–orbit coupling.", "The remaining notes are on the crystal's structure and ground state.", "With spin–orbit coupling a gap in r²SCAN is usually too narrow, so it needn't be nearer the real one than the gap without."], "caution": "The crystal's structure or ground state is in some doubt; see the notes after the results.", "structure": {"cell": {"a": 8.073, "b": 3.593, "c": 10.081, "beta": 110.19}, "sites": [["Tl", "2e", 0.2228, 0.25, 0.2556], ["Al", "2e", 0.6257, 0.25, 0.1481], ["Ge", "2e", 0.1456, 0.25, 0.5592], ["S", "2e", 0.152, 0.25, 0.7917], ["S", "2e", 0.5937, 0.25, 0.9055], ["S", "2e", 0.6422, 0.25, 0.3962]], "relaxed_in": "r²SCAN", "starting_structure": "a calculated one from the Open Quantum Materials Database"}, "values": {"trapping_energy_eV": 0.0}, "ground_state": {"method": "r²SCAN", "program": "our DFT code", "energy_above_hull_meV_per_atom": 59, "magnetic_order": "none"}, "notes_on_the_results": {"notes": ["The supercell has 48 atoms, and its images lie 10.5 Å apart. In that cell, at one mean-value k-point, away from Γ, VASP relaxed eight starting distortions with PBEsol, in which none bound the hole, and then the likeliest of them with r²SCAN. In r²SCAN, at that k-point, the undistorted cell's highest filled orbital is 55% on S, 38% on Ge and 7% on Tl, counting only what lies within spheres about the atoms.", "No self-trapped hole was found. From the likeliest starting structure it spread too far to count as localised in both functionals, even when the forces that it exerts on the atoms were artificially increased. So the trapping energy is given as 0. A large polaron, wider than the cell, isn't ruled out.", "The remaining notes are on the crystal's structure and ground state.", "Without spin–orbit coupling, a narrow gap in r²SCAN of a compound of Sb, Te, Hg or Tl can be too wide as well as too narrow."]}, "run_times": {"this_property": ["Our DFT code, r²SCAN single point, 2 runs (12 atoms): 10 s (40 k-points) and 19 s (144 k-points) on 4 vCPUs (Intel Xeon).", "Our DFT code, r²SCAN DFPT Γ-point phonons, permittivity and Born charges with their ground state (12 atoms, 72 k-points, further k-points of its own for the field's response): 58 s on 16 vCPUs (AMD EPYC).", "Our DFT code, r²SCAN DFPT Γ-point phonons with their ground state (12 atoms, 336 k-points): 74 s on 16 vCPUs (Intel Xeon)."]}}